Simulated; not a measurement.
{"formula": "KUTiTe5", "space_group": "Pmma", "property": "magnetic ground state among collinear orders", "method": {"name": "r²SCAN+rVV10", "program": "dft", "known_error": "On compounds of Ce, Yb and the actinides in our tests, it told rightly whether a magnet has a net moment or is an antiferromagnet in 29 of 41, and gave moments to 30 of 43 that have no magnetic order. Its competing phases and elements may have used any of our builds. Put on one zero, their energies agreed within 0.13 meV per atom in nine of ten, but about one magnetic run in fifty ended in another state."}, "notes": ["The moments are spins alone, and a site's is that within a sphere whose radius is about 0.4 of its atom's shortest bond.", "A label such as Te1 counts that element's sites, in the structure's order.", "The values with spin–orbit coupling rest on a further run, with no atom moved and the spins started along c. All the others leave it out. A small change in an actinide's spin doesn't show that the coupling matters little.", "A partly filled 5f shell has several states in r²SCAN, and a calculation can end in one that is up to 0.1 eV per atom above the lowest, with another gap and another ranking of the magnetic orders. In our tests, r²SCAN's volumes for metals with moments on uranium ran from 4% too small to 7% too large.", "The moments on uranium are the spins alone, without the orbital moment, which opposes the spin and is usually as large or larger. The real moments on uranium, and their order, may be quite different, and in many such metals they vanish.", "DFT can miss strong correlation in the 5f bands of uranium, so the real states at the Fermi level may be quite different.", "r²SCAN+rVV10 can give a metal moments that are too large, or that the real one lacks, and can choose the wrong order."], "caution": "Some of these results are doubtful; see the notes after them.", "values": {"magnetic_order": "antiferromagnetic", "kind_of_order_is_decided_in_this_method": false, "net_moment_μB_per_formula_unit": 0.0, "site_moments_μB": {"U": [2.25, -2.25], "Ti": [0.28, -0.28], "Te1": [0.07, -0.07], "Te2": [0.07, -0.07], "Te3": [0.08, -0.08]}, "with_spin_orbit": {"sizes_of_spin_moments_μB": {"U": 2.04, "Ti": 0.31}}, "without_it_on_the_same_k_points": {"sizes_of_spin_moments_μB": {"U": 2.23, "Ti": 0.29}}, "list_of_orders": [{"order": "the ground state's order (spins opposed in none of the U–U pairs at 4.72 Å, none at 6.08 Å, none at 7.42 Å and all at 8.18 Å)", "energy_meV_per_magnetic_atom": -1.3}, {"order": "spins opposed in none of the U–U pairs at 4.72 Å, none at 6.08 Å, none at 7.42 Å and half at 8.18 Å", "energy_meV_per_magnetic_atom": -0.6}, {"order": "parallel spins", "energy_meV_per_magnetic_atom": 0}, {"order": "spins opposed in half of the U–U pairs at 4.72 Å, all at 6.08 Å, half at 7.42 Å and all at 8.18 Å", "energy_meV_per_magnetic_atom": 53}]}, "structure": {"cell": {"a": 6.118, "b": 8.176, "c": 10.306}, "sites": [["K", "2e", 0.25, 0, 0.2223], ["U", "2f", 0.25, 0.5, 0.6699], ["Ti", "2b", 0, 0.5, 0], ["Te", "2f", 0.25, 0.5, 0.2243], ["Te", "4h", 0, 0.2401, 0.5], ["Te", "4k", 0.25, 0.2484, 0.8923]], "relaxed_in": "r²SCAN+rVV10", "starting_structure": "a calculated one, made by putting other elements into a structure from the Materials Project or the Crystallography Open Database and relaxing it with the learned potential PET-OMat"}, "ground_state": {"method": "r²SCAN+rVV10", "program": "dft", "energy_above_hull_meV_per_atom": 21}, "notes_on_the_results": {"notes": ["By their coarse meshes of k-points, the list's energies can be several meV off.", "The magnetic order is undecided, since the lowest states are too close to rank with confidence. One of them has a net moment of 2.3 μB per formula unit, and the values are for another. Spins are parallel out to 7.46 Å, and opposed in all of the U–U pairs at 8.18 Å and in all at 9.41 Å. The spins form alternating (010) layers, 8.2 Å apart. The pairs that Te bridges at over 140° are Ti–Te–U at 5.71 Å (143°), all parallel; and U–Te–U at 6.12 Å (141°), all parallel.", "This is the lowest state found from 12 collinear starts. The list's distances and energies, per U, are from rougher runs with fewer k-points, on the structure relaxed from parallel spins. With the two compared states relaxed and with the full k-points, this state lies 1.5 meV per U below parallel spins. The list leaves out further states, from +54 up."]}}